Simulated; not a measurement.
{"formula": "Ag3Au6Ge", "space_group": "P2_1/m", "property": "relaxed structure and formation energy", "method": {"name": "r²SCAN", "program": "dft", "known_error": "On alloys and other crystals with few anions or none in our tests, it missed measured formation enthalpies by 0.05 eV per atom and volumes by 1.5% on average. Its competing phases and elements may have used any of our builds. Put on one zero, their energies agreed within 0.13 meV per atom in nine of ten, but about one magnetic run in fifty ended in another state."}, "notes": ["The values with spin–orbit coupling rest on a further run, with no atom moved. All the others leave it out.", "The hull is built from a list of measured and predicted phases of these elements, in the same method. Most of those were relaxed by a learned potential and then loosely by DFT, which in a few left the potential's cell as it was.", "In our tests the cohesive energies of 22 transition metals missed by 0.4 eV per atom on average, and a compound carries its elements' errors in proportion.", "The states at the Fermi level are averaged over about 0.1 eV.", "A label such as Ag1 counts that element's sites, in the structure's order.", "The formation energy is relative to fcc Ag, fcc Au and diamond Ge.", "Our list of phases has no other structure of this formula, so none was compared."], "structure": {"cell": {"a": 7.691, "b": 4.801, "c": 10.019, "beta": 108.83}, "sites": [["Ag", "2e", 0.0981, 0.25, 0.232], ["Ag", "2e", 0.2989, 0.25, 0.033], ["Ag", "2e", 0.695, 0.25, 0.6317], ["Au", "2e", 0.0944, 0.25, 0.7307], ["Au", "2e", 0.2856, 0.25, 0.5306], ["Au", "2e", 0.4943, 0.25, 0.3346], ["Au", "2e", 0.5019, 0.25, 0.8337], ["Au", "2e", 0.6988, 0.25, 0.1322], ["Au", "2e", 0.9, 0.25, 0.932], ["Ge", "2e", 0.8751, 0.25, 0.4197]], "relaxed_in": "r²SCAN", "before_relaxation": {"source": "a calculated one from the Alexandria database", "space_group": "P2_1/m", "cell": {"a": 7.78, "b": 4.827, "c": 10.179, "beta": 109.3}, "sites": [["Ag", "2e", 0.0999, 0.25, 0.2315], ["Ag", "2e", 0.2995, 0.25, 0.0328], ["Ag", "2e", 0.6943, 0.25, 0.6316], ["Au", "2e", 0.0934, 0.25, 0.7311], ["Au", "2e", 0.286, 0.25, 0.5305], ["Au", "2e", 0.4981, 0.25, 0.3342], ["Au", "2e", 0.4998, 0.25, 0.8316], ["Au", "2e", 0.6996, 0.25, 0.1324], ["Au", "2e", 0.899, 0.25, 0.9323], ["Ge", "2e", 0.8854, 0.25, 0.4218]]}}, "values": {"formation_energy_eV_per_atom": -0.001, "energy_above_hull_meV_per_atom": 58, "cohesive_energy_eV_per_atom": 3.3, "band_gap_eV": 0.0, "states_at_fermi_level_per_eV_per_atom": 0.3, "unenhanced_sommerfeld_coefficient_mJ_per_K2_per_mol_of_atoms": 0.7, "density_g_per_cm3": 14.97, "volume_Å3_per_atom": 17.51, "magnetic_order": "none", "formation_energy_with_spin_orbit_eV_per_atom": 0.002, "band_gap_with_spin_orbit_eV": 0.0, "states_at_fermi_level_with_spin_orbit_per_eV_per_atom": 0.31, "dimensions_of_bonding": 3, "is_polar": false, "nearest_neighbours_Å": {"Au–Ge": 2.76, "Au–Au": 2.84, "Ag–Au": 2.87, "Ag–Ag": 2.89}, "neighbours": {"Ag1": "8 Au at 2.87 to 2.91 Å, 3 Ag (1 at 2.89 and 2 at 2.96 Å) and 1 Ge at 2.93 Å [anticuboctahedron]", "Ag2": "1 Ag at 2.89 Å and 11 Au at 2.90 to 2.93 Å [anticuboctahedron]", "Ag3": "9 Au at 2.87 to 2.98 Å, 1 Ge at 2.89 Å and 2 Ag at 2.96 Å [anticuboctahedron]", "Au1": "5 Au at 2.84 to 2.97 Å, 3 Ge (2 at 2.88 and 1 at 3.03 Å) and 4 Ag (3 at 2.91 and 1 at 2.93 Å) [anticuboctahedron]", "Au2": "3 Ge (2 at 2.82 and 1 at 2.99 Å), 5 Au at 2.84 to 3.00 Å and 4 Ag (1 at 2.87, 2 at 2.93 and 1 at 2.98 Å) [anticuboctahedron]", "Au3": "1 Ge at 2.77 Å, 5 Ag (4 at 2.88 and 1 at 2.91 Å) and 6 Au (1 at 2.91, 3 at 2.94 and 2 at 3.00 Å) [anticuboctahedron]", "Au4": "4 Ag (1 at 2.87, 1 at 2.90 and 2 at 2.93 Å) and 8 Au at 2.88 to 2.97 Å [anticuboctahedron]", "Au5": "1 Ge at 2.76 Å, 7 Au at 2.88 to 2.96 Å and 4 Ag (2 at 2.91 and 2 at 2.92 Å) [anticuboctahedron]", "Au6": "5 Au (1 at 2.87, 2 at 2.90 and 2 at 2.94 Å) and 7 Ag (2 at 2.90, 3 at 2.91 and 2 at 2.93 Å) [anticuboctahedron]", "Ge": "8 Au at 2.76 to 3.03 Å and 2 Ag at 2.89 and 2.93 Å"}, "shortest_distances_of_other_pairs_Å": {"Ge–Ge": 3.17}, "lowest_mixture_of_other_formulas": [{"formula": "Ag2Au3", "space_group": "P4/m", "share_of_atoms": 0.5, "formation_energy_eV_per_atom": -0.071, "structure_is_from": "OQMD"}, {"formula": "AgAu3", "space_group": "Pm-3m", "share_of_atoms": 0.4, "formation_energy_eV_per_atom": -0.06, "structure_is_from": "the Materials Project"}, {"formula": "Ge", "share_of_atoms": 0.1}], "energy_above_that_mixture_meV_per_atom": 58}, "notes_on_the_results": {"notes": ["DFT reaches this structure both by itself and after a learned potential has taken the relaxation's first steps. No distortion of lower symmetry was looked for, except any that an order of spins or orbitals brings, so the crystal may be unstable against one.", "No lower state came from starting with parallel spins."]}, "run_times": {"relaxation_and_ground_state": ["The learned potential PET-MAD, first guess at the structure, which DFT may not use (20 atoms): 19 s on 4 vCPUs (AMD EPYC).", "r²SCAN single point, 2 runs (20 atoms, spin-polarised): 60 s (32 k-points) and 76 s (36 k-points) on 4 vCPUs (Intel Xeon).", "r²SCAN single point, 4 runs (20 atoms): from 16 s (96 k-points, light settings) to 67 s (240 k-points) on 16 vCPUs (Intel Xeon), summing to 2.3 min.", "r²SCAN relaxation, 3 runs (20 atoms): from 22 s (50 k-points, 5 steps) to 2.3 min (240 k-points, 6 steps) on 16 vCPUs (Intel Xeon), summing to 3.5 min.", "r²SCAN single point with band energies (20 atoms, 120 k-points, bands at 216 k-points): 1.9 min on 16 vCPUs (Intel Xeon).", "r²SCAN single point with density of states (20 atoms, 50 k-points, 400-point k-mesh for the density of states): 36 s on 16 vCPUs (Intel Xeon).", "r²SCAN+SOC single point with density of states (20 atoms, 50 k-points, 400-point k-mesh for the density of states): 2.3 min on 16 vCPUs (Intel Xeon).", "Together these used 3.0 vCPU-hours."]}}